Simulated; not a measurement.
{"formula": "BaHgSe2", "space_group": "Pmc2_1", "property": "the gap and the moments in a hybrid functional", "method": {"name": "a hybrid functional, starting from the crystal as relaxed in r²SCAN+rVV10", "program": "dft", "settings": {"hybrid": "r2SCAN0"}, "run_in": "r²SCAN0", "as_run": ["The DFT code calculated the crystal as relaxed in r²SCAN+rVV10, with no atom moved, in r²SCAN0, which has 25% exact exchange at every range, with the rest of exchange and correlation from r²SCAN."], "in_general": "Bands and any moments are made self-consistent in the hybrid from the ground state's magnetic order, with atoms held and without spin–orbit coupling. The less a crystal screens, the more exact exchange it needs. In our tests against 125 nonmagnetic solids' measured gaps, HSE06 was mostly nearer where PBE0 gave under 5 eV, which averaged 0.5 too wide. PBE0 was nearer above. Beyond 6.5 eV both fell short. The DFT code gives the levels and the moments, and our own scripts find the band edges among them."}, "notes": ["The DFT code calculated the crystal as relaxed in r²SCAN+rVV10, with no atom moved, in r²SCAN0, which has 25% exact exchange at every range, with the rest of exchange and correlation from r²SCAN."], "structure": {"cell": {"a": 4.374, "b": 14.906, "c": 7.608}, "sites": [["Ba", "2a", 0, 0.1012, 0], ["Ba", "2a", 0, 0.3916, 0.3201], ["Hg", "2b", 0.5, 0.1433, 0.5066], ["Hg", "2b", 0.5, 0.3515, 0.8395], ["Se", "2a", 0, 0.2263, 0.621], ["Se", "2b", 0.5, 0.0164, 0.2755], ["Se", "2b", 0.5, 0.2603, 0.1116], ["Se", "2b", 0.5, 0.4701, 0.6113]], "relaxed_in": "r²SCAN+rVV10", "starting_structure": "a measured one from the Crystallography Open Database"}, "values": {"band_gap_by_r²SCAN0_in_eV": 2.33}, "notes_on_the_results": {"notes": ["Band gap (r²SCAN0): 2.33 eV, indirect, from a point near k = (0.05, 0, 0) to the zone-boundary point k = (0, 0.5, 0). At their nearest, the two edges' k-points lie 0.22 Å⁻¹ apart. The least direct gap is 2.39 eV, at the zone-boundary point k = (0, 0.5, 0). r²SCAN+rVV10's own gap is 1.16 eV, and its least direct gap is 1.20 eV. Here k is in the reciprocal axes of the conventional cell."]}, "run_times": {"this_calculation": ["r²SCAN0 single point with band energies (16 atoms, 30 k-points, bands at 6 k-points): 60 s on 32 vCPUs (AMD EPYC)."]}}